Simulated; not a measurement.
{"material": "amorphous Ge₄₄Te₅₆", "family": "selector and phase-change alloys", "design": {"base": "Ge", "second": "Te", "second_percent": 56, "third": null, "third_percent": 0, "fourth": null, "fourth_percent": 0}, "nominal_atomic_percent": {"Ge": 44.0, "Te": 56.0}, "method": "One cell of this glass, which learned potentials quenched from the melt and DFT then relaxed. One cell's values scatter about the glass's. The melts were cooled under a load, which was chosen to bring six trial glasses near their measured densities. So fast a quench leaves more disorder than a real glass has, and the composition may really crystallise or unmix. VASP then calculated the cells in r²SCAN+rVV10 at one k-point, without spin. A cell counts as relaxed if no force is over 0.15 eV/Å. A learned potential proposes how the ions follow a strain or a field, and directions in which it slides are pinned. That can leave one cell's modulus a fifth too high. The moduli are Voigt's averages, an upper bound. Neighbours are counted within 0.4 Å of the sum of their covalent radii but not across four-membered rings, and their means are over the atoms. The mean bond length averages each kind of bond's median. The formation energy is from the elements' crystals and molecules, whose runs had their own cutoff and k-meshes, with no correction. The electrons' responses are plain r²SCAN's. The spectrum is of independent electrons on a finer mesh, with the empty bands raised by HSE06's shift. Tauc's line is fitted where α is 100,000 to 400,000 per cm. The index is at 1550 nm, from that spectrum alone. The index leaves out the defects' absorption, below the Tauc gap or under 0.25 eV in r²SCAN. A nearly gapless cell's index can be a fifth from the others'.", "check_against_measurements": {"summary": "Against measurements on chalcogenide films and glasses, this method's mean error, and its root-mean-square error in a change, were: density 3% low and 4% (32 cases, and 1 with no value); Young's modulus 14% low and 20% (32 cases); index 7% high and 11% (18 cases); dielectric constant κ 4% high and 24% (8 cases, and 2 with no value); Tauc gap 22% low and 29% (27 cases). Over amorphous materials of all sorts, they were 1% high and 2% for 50 bond lengths, and 1% high and 13% for 53 coordination numbers. Between like materials the Tauc gap did no better than predicting no change. There were too few cases to judge dielectric constant κ. No formation energy or thermal conductivity was compared.", "properties": {"density": {"bar": "met", "least_change_taken_as_resolved": "10%"}, "Young's modulus": {"bar": "missed, with an error in a change of 20%, against a bar of 13% and 44% for predicting no change", "least_change_taken_as_resolved": "22%"}, "refractive index": {"bar": "missed, with an error in a change of 11%, against a bar of 3.5% and 22% for predicting no change", "least_change_taken_as_resolved": "13%"}, "mean bond length": {"bar": "missed, with an error in a change of 2.7% among films, against a bar of 2% and 22% for predicting no change", "least_change_taken_as_resolved": "4%"}, "mean coordination number": {"bar": "missed, with an error in a change of 13% (15% among films), against a bar of 10% and 69% for predicting no change", "least_change_taken_as_resolved": "17%"}}, "failed": {"Tauc gap, between like materials": "an error in a change of 29%, against a bar of 9% and 24% for predicting no change"}}, "atoms_in_the_cell": {"Ge": 44, "Te": 56}, "density_g_per_cm3": 5.479, "youngs_modulus_gpa": 27.629, "mean_coordination": 2.9, "mean_bond_length_angstrom": 2.687, "formation_energy_ev_per_atom": 0.044, "refractive_index": 4.584, "tauc_gap_ev": 0.371, "bulk_modulus_gpa": 20.201, "shear_modulus_gpa": 10.86, "hse06_gap_between_levels_at_gamma_ev": 0.374, "failures": ["It gave no response to a field. Its gap in r²SCAN is under 0.25 eV, which is too narrow for a finite field."], "structure_from_the_learned_potential": {"cubic_cell_side_angstrom": 14.535, "positions_angstrom": {"Ge": [[10.074, 10.042, 13.443], [12.034, 1.436, 2.467], [1.586, 8.541, 9.692], [2.499, 12.43, 5.545], [5.169, 11.794, 11.934], [13.71, 11.577, 13.429], [13.789, 4.657, 6.283], [0.088, 3.328, 10.886], [10.155, 5.027, 4.348], [1.508, 9.137, 2.185], [3.214, 13.259, 12.914], [6.972, 6.344, 2.205], [11.9, 1.239, 6.254], [5.424, 12.206, 2.063], [9.874, 11.867, 0.672], [12.216, 8.798, 10.57], [1.664, 10.764, 10.754], [8.09, 13.417, 14.499], [5.254, 9.666, 8.884], [8.802, 13.928, 12.181], [1.201, 0.283, 12.145], [7.447, 2.829, 12.385], [12.067, 1.25, 12.623], [3.499, 2.642, 9.267], [5.037, 1.477, 1.061], [3.122, 5.724, 4.17], [2.714, 3.473, 5.622], [6.709, 4.975, 5.472], [13.771, 6.399, 3.094], [5.51, 14.088, 7.311], [7.143, 2.971, 8.64], [7.807, 7.579, 11.124], [9.198, 13.313, 6.08], [14.217, 5.552, 9.731], [5.804, 11.621, 7.379], [3.686, 7.938, 14.142], [2.876, 5.293, 1.692], [13.793, 12.186, 5.347], [3.43, 0.085, 6.119], [8.849, 9.971, 11.166], [9.852, 7.825, 7.917], [10.31, 12.265, 4.082], [10.501, 7.522, 1.854], [13.921, 3.007, 0.678]], "Te": [[5.46, 7.111, 4.397], [12.294, 3.213, 7.888], [9.198, 7.648, 4.089], [1.173, 6.879, 0.51], [1.345, 5.373, 7.615], [11.819, 13.13, 2.049], [1.764, 1.364, 7.623], [13.798, 8.483, 8.461], [8.801, 7.938, 14.449], [7.334, 3.848, 3.217], [7.322, 0.567, 5.767], [9.23, 1.611, 10.882], [10.452, 6.649, 10.33], [2.466, 2.645, 11.908], [8.565, 10.882, 2.771], [7.175, 0.015, 2.117], [0.121, 3.648, 4.073], [3.267, 12.45, 9.658], [13.891, 0.846, 10.275], [12.266, 6.593, 5.492], [1.049, 12.016, 3.401], [12.555, 9.124, 1.907], [3.998, 1.56, 4.128], [12.585, 8.966, 13.394], [6.353, 4.512, 10.779], [8.224, 10.976, 6.684], [10.159, 1.555, 0.317], [11.811, 10.522, 5.321], [11.485, 5.123, 1.682], [8.888, 3.955, 14.269], [6.581, 11.26, 14.266], [11.21, 13.029, 12.276], [10.217, 1.925, 4.409], [1.439, 7.759, 4.518], [5.454, 0.755, 9.604], [3.369, 13.802, 1.055], [5.04, 5.558, 0.233], [2.055, 2.917, 1.065], [3.264, 8.446, 7.721], [4.569, 10.932, 5.196], [1.538, 6.611, 11.37], [14.163, 0.411, 14.344], [8.871, 5.01, 6.932], [10.574, 10.389, 9.244], [7.5, 12.263, 10.537], [13.815, 11.772, 10.739], [4.998, 4.211, 7.308], [7.116, 7.77, 8.461], [4.943, 9.149, 11.458], [13.859, 0.258, 4.822], [11.001, 13.936, 7.853], [1.979, 10.831, 13.375], [4.187, 9.287, 1.902], [0.799, 11.811, 7.399], [5.679, 0.986, 13.017], [13.1, 4.094, 12.887]]}}, "structure_relaxed_by_dft": {"cubic_cell_side_angstrom": 14.634, "positions_angstrom": {"Ge": [[10.156, 10.196, 13.585], [11.968, 1.439, 2.361], [1.618, 8.669, 9.666], [2.525, 12.518, 5.551], [5.219, 11.999, 11.893], [13.929, 11.662, 13.594], [13.905, 4.555, 6.44], [0.066, 3.441, 11.097], [10.217, 5.139, 4.43], [1.524, 9.101, 2.149], [3.171, 13.39, 13.031], [7.067, 6.287, 2.13], [11.939, 1.134, 6.234], [5.424, 12.229, 2.11], [9.794, 12.288, 0.465], [12.539, 9.136, 10.621], [1.706, 10.872, 10.789], [7.714, 13.824, 14.415], [5.386, 9.634, 8.953], [8.882, 14.086, 12.138], [1.104, 0.233, 12.124], [7.515, 2.946, 12.542], [12.045, 1.387, 12.735], [3.473, 2.639, 9.278], [4.96, 1.427, 1.306], [3.224, 5.679, 4.166], [2.677, 3.54, 5.701], [6.764, 4.938, 5.483], [13.912, 6.216, 3.277], [5.589, 14.141, 7.33], [7.104, 2.99, 8.827], [8.03, 7.587, 11.184], [9.284, 13.276, 6.066], [14.252, 5.724, 9.767], [5.878, 11.67, 7.473], [3.725, 7.861, 14.207], [2.95, 5.218, 1.704], [13.871, 12.197, 5.374], [3.466, 0.073, 6.177], [9.024, 10.006, 11.287], [10.04, 7.921, 8.104], [10.323, 12.267, 3.996], [10.586, 7.57, 1.828], [14.059, 3.022, 0.761]], "Te": [[5.539, 7.069, 4.352], [12.312, 3.081, 7.924], [9.329, 7.779, 4.097], [1.238, 6.838, 0.526], [1.384, 5.255, 7.813], [11.859, 13.192, 2.039], [1.749, 1.274, 7.711], [13.944, 8.511, 8.381], [8.908, 8.018, 14.482], [7.431, 3.817, 3.208], [7.551, 0.574, 5.945], [9.23, 1.743, 10.893], [10.561, 6.737, 10.508], [2.492, 2.59, 11.954], [8.527, 11.06, 2.555], [7.101, 14.551, 2.27], [0.131, 3.563, 4.187], [3.209, 12.697, 9.739], [13.834, 1.032, 10.339], [12.399, 6.544, 5.631], [1.057, 12.067, 3.423], [12.599, 9.253, 1.895], [4.192, 1.702, 4.312], [12.713, 9.106, 13.623], [6.178, 4.481, 10.935], [8.259, 10.956, 6.622], [10.051, 1.596, 0.29], [11.891, 10.518, 5.219], [11.561, 5.152, 1.623], [9.094, 4.152, 14.337], [6.522, 11.434, 14.32], [11.298, 13.294, 12.45], [10.245, 1.909, 4.428], [1.492, 7.67, 4.491], [5.477, 0.778, 9.606], [3.318, 13.837, 1.121], [5.108, 5.497, 0.231], [2.107, 2.825, 1.096], [3.38, 8.483, 7.764], [4.635, 11.059, 5.234], [1.37, 6.832, 11.465], [14.168, 0.496, 14.399], [8.927, 4.996, 6.93], [10.659, 10.464, 9.288], [7.684, 12.255, 10.562], [13.886, 11.805, 10.847], [5.045, 4.301, 7.386], [7.235, 7.757, 8.513], [4.914, 9.32, 11.517], [13.924, 0.17, 4.816], [11.108, 13.897, 7.842], [2.005, 10.882, 13.427], [4.23, 9.253, 1.841], [0.814, 11.851, 7.444], [5.784, 1.013, 13.286], [13.304, 4.296, 13.144]]}}, "run_times": ["melt and quench on a learned NEP in LAMMPS, and an anneal on PET-MAD-S 1.6, 6 runs (100 atoms): 686 to 1,038 s each on 4 vCPUs (Intel Xeon).", "r²SCAN+rVV10 relaxation in VASP, 6 runs (100 atoms): 483 to 2,418 s each on 16 vCPUs (AMD EPYC, Intel Xeon).", "r²SCAN response to a field in VASP, 2 runs (100 atoms): 1,969 to 2,316 s each on 16 vCPUs (AMD EPYC).", "r²SCAN+rVV10 force constants in VASP, 2 runs (100 atoms): 620 to 768 s each on 16 vCPUs (AMD EPYC).", "r²SCAN+rVV10 elastic constants in VASP, 6 runs (100 atoms): 798 to 1,278 s each on 16 vCPUs (AMD EPYC, Intel Xeon).", "HSE06 levels in VASP, 4 runs (100 atoms): 149 to 255 s each on 16 vCPUs (AMD EPYC, Intel Xeon).", "r²SCAN optical spectrum in VASP, 4 runs (100 atoms): 328 to 815 s each on 16 vCPUs (AMD EPYC, Intel Xeon).", "r²SCAN response to a field in VASP, with no result, 2 runs: 54 to 55 s each on 16 vCPUs (Intel Xeon)."]}